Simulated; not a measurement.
{"series": "The ions of RuMe₃₋ₙClₙ, in the gas", "what_changes": "the number of Me ligands that Cl replaces, n", "about": "These values are gathered from the members' own records, and the series may have further members that aren't given here. A pair of members is compared in the methods that have both. The methods disagree on it if two put it in opposite orders, each by more than any stated margin, and it's otherwise too close to tell if one is within that margin. Signs are counted likewise. A percentage is null where the mean size is within the margin. Agreement between methods doesn't show that they're right.", "quantities": [{"quantity": "the vertical ionisation energy, in eV", "methods_and_checks": ["Single points in PySCF, in a triple-zeta basis with diffuse functions (quadruple zeta for CCSD(T)), on ωB97X-D3(BJ) structures, with a shared spin–orbit shift and, unless the value is vertical, zero-point energy. A member may never have been made. The check that follows covers only the members that are marked as within it. On 24 measured vertical ionisation energies of transition metals' compounds (d⁰ and d¹⁰ halides and oxides, metallocenes and two carbonyls), ωB97M-V is off by a mean of 0.22 eV (2.3%), which passes the limit of 5% that was set beforehand, as do its trends."], "members": [{"member": "RuMe3", "ωB97M-V": 7.55, "PBE0-D3(BJ)": 7.37, "r²SCAN-D4": 7.29, "B2GP-PLYP-D3(BJ)": 7.48, "CCSD(T)": 7.49}, {"member": "RuMeCl2", "ωB97M-V": 9.44, "PBE0-D3(BJ)": 9.16, "r²SCAN-D4": 8.89, "B2GP-PLYP-D3(BJ)": 9.23, "CCSD(T)": 9.26}, {"member": "RuCl3", "ωB97M-V": 9.9, "PBE0-D3(BJ)": 9.58, "r²SCAN-D4": 9.35, "B2GP-PLYP-D3(BJ)": 9.52, "CCSD(T)": 9.67}], "agreement": {"margin": 0.05, "all methods": {"on_each_member's_sign": {"agree": 3, "disagree": 0}, "on_each_pair's_order": {"agree": 3, "disagree": 0}}, "PBE0-D3(BJ) against ωB97M-V": {"on_each_member's_sign": {"agree": 3, "disagree": 0}, "on_each_pair's_order": {"agree": 3, "disagree": 0}, "mean_difference": -0.26, "mean_absolute_difference_as_percent_of_the_mean_size": 2.9, "mean_absolute_difference_in_changes_between_members_as_percent_of_their_mean_size": 6.0}, "r²SCAN-D4 against ωB97M-V": {"on_each_member's_sign": {"agree": 3, "disagree": 0}, "on_each_pair's_order": {"agree": 3, "disagree": 0}, "mean_difference": -0.453, "mean_absolute_difference_as_percent_of_the_mean_size": 5.1, "mean_absolute_difference_in_changes_between_members_as_percent_of_their_mean_size": 12.3}, "B2GP-PLYP-D3(BJ) against ωB97M-V": {"on_each_member's_sign": {"agree": 3, "disagree": 0}, "on_each_pair's_order": {"agree": 3, "disagree": 0}, "mean_difference": -0.22, "mean_absolute_difference_as_percent_of_the_mean_size": 2.5, "mean_absolute_difference_in_changes_between_members_as_percent_of_their_mean_size": 13.2}, "CCSD(T) against ωB97M-V": {"on_each_member's_sign": {"agree": 3, "disagree": 0}, "on_each_pair's_order": {"agree": 3, "disagree": 0}, "mean_difference": -0.157, "mean_absolute_difference_as_percent_of_the_mean_size": 1.7, "mean_absolute_difference_in_changes_between_members_as_percent_of_their_mean_size": 7.2}}}, {"quantity": "the adiabatic ionisation energy, in eV", "methods_and_checks": ["Single points in PySCF, in a triple-zeta basis with diffuse functions (quadruple zeta for CCSD(T)), on ωB97X-D3(BJ) structures, with a shared spin–orbit shift and, unless the value is vertical, zero-point energy. A member may never have been made. Each ion has the lowest form that any start reached. Other isomers weren't searched for, and may lie lower. The check that follows covers only the members that are marked as within it. On 23 measured adiabatic ionisation energies of transition metals' compounds (small oxides, carbonyls, Cp compounds and three monofluorides), ωB97M-V is off by a mean of 0.22 eV (2.9%), which passes the limit of 5% that was set beforehand, as do its trends."], "members": [{"member": "RuMe3", "ωB97M-V": 7.41, "PBE0-D3(BJ)": 7.27, "r²SCAN-D4": 7.19, "B2GP-PLYP-D3(BJ)": 7.32, "CCSD(T)": 7.37}, {"member": "RuMeCl2", "note": "The methods disagree on the spin of RuMeCl2⁺: the quintet is lower in PBE0-D3(BJ) and r²SCAN-D4, by up to 0.09 eV. The relaxed RuMeCl2⁺ is taken as the triplet in every method.", "ωB97M-V": 9.22, "PBE0-D3(BJ)": 9.08, "r²SCAN-D4": 8.85, "B2GP-PLYP-D3(BJ)": 9.01, "CCSD(T)": 9.2}, {"member": "RuCl3", "ωB97M-V": 9.7, "PBE0-D3(BJ)": 9.48, "r²SCAN-D4": 9.25, "B2GP-PLYP-D3(BJ)": 9.3, "CCSD(T)": 9.51}], "agreement": {"margin": 0.05, "all methods": {"on_each_member's_sign": {"agree": 3, "disagree": 0}, "on_each_pair's_order": {"agree": 3, "disagree": 0}}, "PBE0-D3(BJ) against ωB97M-V": {"on_each_member's_sign": {"agree": 3, "disagree": 0}, "on_each_pair's_order": {"agree": 3, "disagree": 0}, "mean_difference": -0.167, "mean_absolute_difference_as_percent_of_the_mean_size": 1.9, "mean_absolute_difference_in_changes_between_members_as_percent_of_their_mean_size": 3.5}, "r²SCAN-D4 against ωB97M-V": {"on_each_member's_sign": {"agree": 3, "disagree": 0}, "on_each_pair's_order": {"agree": 3, "disagree": 0}, "mean_difference": -0.347, "mean_absolute_difference_as_percent_of_the_mean_size": 3.9, "mean_absolute_difference_in_changes_between_members_as_percent_of_their_mean_size": 10.0}, "B2GP-PLYP-D3(BJ) against ωB97M-V": {"on_each_member's_sign": {"agree": 3, "disagree": 0}, "on_each_pair's_order": {"agree": 3, "disagree": 0}, "mean_difference": -0.233, "mean_absolute_difference_as_percent_of_the_mean_size": 2.7, "mean_absolute_difference_in_changes_between_members_as_percent_of_their_mean_size": 13.5}, "CCSD(T) against ωB97M-V": {"on_each_member's_sign": {"agree": 3, "disagree": 0}, "on_each_pair's_order": {"agree": 3, "disagree": 0}, "mean_difference": -0.0833, "mean_absolute_difference_as_percent_of_the_mean_size": 0.9, "mean_absolute_difference_in_changes_between_members_as_percent_of_their_mean_size": 7.4}}}, {"quantity": "the adiabatic electron affinity, in eV", "methods_and_checks": ["Single points in PySCF, in a triple-zeta basis with diffuse functions (quadruple zeta for CCSD(T)), on ωB97X-D3(BJ) structures, with a shared spin–orbit shift and, unless the value is vertical, zero-point energy. A member may never have been made. Each ion has the lowest form that any start reached. Other isomers weren't searched for, and may lie lower. The check that follows covers only the members that are marked as within it. On 36 measured adiabatic electron affinities of transition metals' compounds (mostly oxides and carbonyls, with only two halides), ωB97M-V is off by a mean of 0.20 eV (9.8%), which passes the limit of 12% that was set beforehand, as do its trends."], "members": [{"member": "RuMe3", "ωB97M-V": 0.88, "PBE0-D3(BJ)": 0.76, "r²SCAN-D4": 0.81, "B2GP-PLYP-D3(BJ)": 0.9, "CCSD(T)": 1.02}, {"member": "RuMeCl2", "ωB97M-V": 2.65, "PBE0-D3(BJ)": 2.38, "r²SCAN-D4": 2.32, "B2GP-PLYP-D3(BJ)": 2.51, "CCSD(T)": 2.5}, {"member": "RuCl3", "ωB97M-V": 3.87, "PBE0-D3(BJ)": 3.59, "r²SCAN-D4": 3.38, "B2GP-PLYP-D3(BJ)": 3.66, "CCSD(T)": 3.82}], "agreement": {"margin": 0.05, "all methods": {"on_each_member's_sign": {"agree": 3, "disagree": 0}, "on_each_pair's_order": {"agree": 3, "disagree": 0}}, "PBE0-D3(BJ) against ωB97M-V": {"on_each_member's_sign": {"agree": 3, "disagree": 0}, "on_each_pair's_order": {"agree": 3, "disagree": 0}, "mean_difference": -0.223, "mean_absolute_difference_as_percent_of_the_mean_size": 9.1, "mean_absolute_difference_in_changes_between_members_as_percent_of_their_mean_size": 5.4}, "r²SCAN-D4 against ωB97M-V": {"on_each_member's_sign": {"agree": 3, "disagree": 0}, "on_each_pair's_order": {"agree": 3, "disagree": 0}, "mean_difference": -0.297, "mean_absolute_difference_as_percent_of_the_mean_size": 12.0, "mean_absolute_difference_in_changes_between_members_as_percent_of_their_mean_size": 14.0}, "B2GP-PLYP-D3(BJ) against ωB97M-V": {"on_each_member's_sign": {"agree": 3, "disagree": 0}, "on_each_pair's_order": {"agree": 3, "disagree": 0}, "mean_difference": -0.11, "mean_absolute_difference_as_percent_of_the_mean_size": 5.0, "mean_absolute_difference_in_changes_between_members_as_percent_of_their_mean_size": 7.7}, "CCSD(T) against ωB97M-V": {"on_each_member's_sign": {"agree": 3, "disagree": 0}, "on_each_pair's_order": {"agree": 3, "disagree": 0}, "mean_difference": -0.02, "mean_absolute_difference_as_percent_of_the_mean_size": 4.6, "mean_absolute_difference_in_changes_between_members_as_percent_of_their_mean_size": 9.7}}}, {"quantity": "the peak of the total cross section for ionisation by electrons, in Å²", "methods_and_checks": ["The binary-encounter-Bethe (BEB) model, on PySCF's Hartree–Fock orbitals with its threshold moved to DFT's ionisation energy, or on G₀W₀'s levels from ωB97X-D3(BJ). Both have core potentials beyond Ne. On 1 measured peak cross section of a transition metal's compound, BEB on Hartree–Fock's levels is off by 0.30 Å² (2.0%), but that is too few to judge."], "members": [{"member": "RuMe3", "BEB on Hartree–Fock's levels": 15.5, "BEB on G₀W₀'s levels": 18.0}, {"member": "RuMeCl2", "BEB on Hartree–Fock's levels": 13.5, "BEB on G₀W₀'s levels": 15.9}, {"member": "RuCl3", "BEB on Hartree–Fock's levels": 12.9, "BEB on G₀W₀'s levels": 15.4}], "agreement": {"BEB on G₀W₀'s levels against BEB on Hartree–Fock's levels": {"on_each_member's_sign": {"agree": 3, "disagree": 0}, "on_each_pair's_order": {"agree": 3, "disagree": 0}, "mean_difference": 2.47, "mean_absolute_difference_as_percent_of_the_mean_size": 17.7, "mean_absolute_difference_in_changes_between_members_as_percent_of_their_mean_size": 3.8}}}, {"quantity": "the mean static electronic polarisability, in Å³", "methods_and_checks": ["ωB97M-V without its VV10 term, in PySCF, with all electrons in x2c-TZVPPall and diffuse functions. The polarisability is the electronic part alone, from the dipole in small static fields. The check that follows covers only the members that are marked as within it. On 16 measured polarisabilities (of hydrides, halides, three metallocenes and OsO4), ωB97M-V is off by a mean of 0.31 Å³ (3.6%), which passes the limit of 6% that was set beforehand, as do its trends."], "members": [{"member": "RuMe3", "ωB97M-V": 12.8}, {"member": "RuMeCl2", "ωB97M-V": 12.4}, {"member": "RuCl3", "ωB97M-V": 12.8}]}]}